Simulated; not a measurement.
{"series": "A free film of tetragonal (P4₂/nmc) HfO2 with (112) faces, 8 layers of cations thick, at its crystal's own lattice, bare", "what_changes": "the cell, in which a larger one allows more reconstructions", "about": "These values are gathered from the members' own records, and the series may have further members that aren't given here. A pair of members is compared in the methods that have both. The methods disagree on it if two put it in opposite orders, each by more than any stated margin, and it's otherwise too close to tell if one is within that margin. Signs are counted likewise. A percentage is null where the mean size is within the margin. Agreement between methods doesn't show that they're right.", "quantities": [{"quantity": "the mean surface energy of its two faces, in J/m²", "methods_and_checks": ["Single points, in VASP unless another code is named, on r²SCAN+rVV10 structures that the learned potential PET-MAD searched, at 0 K with static nuclei. One-shot HSE06 is HSE06's energy and levels on r²SCAN+rVV10's orbitals, without self-consistency. r²SCAN+rVV10's bare surface energies, as means over Wulff shapes, against 17 measured on oxides, nearly all by calorimetry on powders: 28% off on average (our mark is 25%), and 7 are too large in size; the changes between them are 79% off (mark 50%), and 37 of 49 go the right way. This missed our marks. The measurements disagree too: monoclinic ZrO2 has 3.45 J/m² by its heat of solution (Radha et al., 2009), and 1.93 by that of adsorbing water (Drazin and Castro, 2015). r²SCAN+rVV10's shifts of the outer atoms, against 18 from diffraction on TiO2, Al2O3, MgO and ZnO: 64% off on average (our mark is 40%), and 12 are too large in size; 16 of 18 have the right sign. This missed our marks. A search with twice the effort, from another seed, found a lower form, by over 0.02 J/m², in 0 of 40 bare films that keep their phase. The largest gain was 0.00 J/m², or 0% of their mean surface energy. The records give the forms so found, but a film with no such start may have missed as much."], "members": [{"member": "1×1", "note": "A film that we count as having left this phase is 0.30 J/m² lower in r²SCAN+rVV10. Any faces with which it leaves its phase are passed over, so its faces needn't be those that it has at other thicknesses.", "r²SCAN+rVV10": 2.087, "r²SCAN": 1.834, "PBEsol": 1.704, "LDA": 1.913, "one-shot HSE06": 1.693, "HSE06": 1.687}, {"member": "1×2", "note": "A film that we count as having left this phase is 0.29 J/m² lower in r²SCAN+rVV10. Any faces with which it leaves its phase are passed over, so its faces needn't be those that it has at other thicknesses.", "r²SCAN+rVV10": 2.076, "r²SCAN": 1.803, "PBEsol": 1.685, "LDA": 1.931, "one-shot HSE06": 1.643}, {"member": "2×1", "note": "A film that we count as having left this phase is 0.02 J/m² lower in r²SCAN+rVV10. It may be partway to the cubic P-43m (the rhombohedral R3m phase before any strain) phase, whose crystal, turned and evenly strained, fits its middle better than its own does: the atoms are a root-mean-square 0.19 Å off, against 0.22. It was cut through a plane of cations, which left at least one face grooved or stepped, with its outer plane only partly filled. Its layers here are equal groups of cations in order of their heights as cut, and one may span two planes. Its faces have since rearranged, and a cation has moved by 1.9 Å. ", "r²SCAN+rVV10": 1.801, "r²SCAN": 1.454, "PBEsol": 1.384, "LDA": 1.747, "one-shot HSE06": 1.219}], "agreement": {"margin": 0.02, "all methods": {"on_each_member's_sign": {"agree": 3, "disagree": 0}, "on_each_pair's_order": {"agree": 2, "disagree": 0, "too_close_to_tell": 1}}, "r²SCAN against r²SCAN+rVV10": {"on_each_member's_sign": {"agree": 3, "disagree": 0}, "on_each_pair's_order": {"agree": 2, "disagree": 0, "too_close_to_tell": 1}, "mean_difference": -0.291, "mean_absolute_difference_as_percent_of_the_mean_size": 14.6, "mean_absolute_difference_in_changes_between_members_as_percent_of_their_mean_size": 32.9}, "PBEsol against r²SCAN+rVV10": {"on_each_member's_sign": {"agree": 3, "disagree": 0}, "on_each_pair's_order": {"agree": 2, "disagree": 0, "too_close_to_tell": 1}, "mean_difference": -0.397, "mean_absolute_difference_as_percent_of_the_mean_size": 20.0, "mean_absolute_difference_in_changes_between_members_as_percent_of_their_mean_size": 11.9}, "LDA against r²SCAN+rVV10": {"on_each_member's_sign": {"agree": 3, "disagree": 0}, "on_each_pair's_order": {"agree": 2, "disagree": 0, "too_close_to_tell": 1}, "mean_difference": -0.124, "mean_absolute_difference_as_percent_of_the_mean_size": 6.3, "mean_absolute_difference_in_changes_between_members_as_percent_of_their_mean_size": 42.0}, "one-shot HSE06 against r²SCAN+rVV10": {"on_each_member's_sign": {"agree": 3, "disagree": 0}, "on_each_pair's_order": {"agree": 2, "disagree": 0, "too_close_to_tell": 1}, "mean_difference": -0.47, "mean_absolute_difference_as_percent_of_the_mean_size": 23.6, "mean_absolute_difference_in_changes_between_members_as_percent_of_their_mean_size": 65.7}}}, {"quantity": "the film's energy over the compound's usual crystal, in meV per cation", "methods_and_checks": ["Single points, in VASP unless another code is named, on r²SCAN+rVV10 structures that the learned potential PET-MAD searched, at 0 K with static nuclei. One-shot HSE06 is HSE06's energy and levels on r²SCAN+rVV10's orbitals, without self-consistency. r²SCAN+rVV10's bare surface energies, as means over Wulff shapes, against 17 measured on oxides, nearly all by calorimetry on powders: 28% off on average (our mark is 25%), and 7 are too large in size; the changes between them are 79% off (mark 50%), and 37 of 49 go the right way. This missed our marks. The measurements disagree too: monoclinic ZrO2 has 3.45 J/m² by its heat of solution (Radha et al., 2009), and 1.93 by that of adsorbing water (Drazin and Castro, 2015). r²SCAN+rVV10's shifts of the outer atoms, against 18 from diffraction on TiO2, Al2O3, MgO and ZnO: 64% off on average (our mark is 40%), and 12 are too large in size; 16 of 18 have the right sign. This missed our marks. A search with twice the effort, from another seed, found a lower form, by over 0.02 J/m², in 0 of 40 bare films that keep their phase. The largest gain was 0.00 J/m², or 0% of their mean surface energy. The records give the forms so found, but a film with no such start may have missed as much."], "members": [{"member": "1×1", "note": "A film that we count as having left this phase is 0.30 J/m² lower in r²SCAN+rVV10. Any faces with which it leaves its phase are passed over, so its faces needn't be those that it has at other thicknesses.", "r²SCAN+rVV10": 720.0, "r²SCAN": 667.9, "PBEsol": 618.1, "LDA": 657.2, "one-shot HSE06": 635.8, "HSE06": 633.4}, {"member": "1×2", "note": "A film that we count as having left this phase is 0.29 J/m² lower in r²SCAN+rVV10. Any faces with which it leaves its phase are passed over, so its faces needn't be those that it has at other thicknesses.", "r²SCAN+rVV10": 716.6, "r²SCAN": 659.1, "PBEsol": 612.9, "LDA": 662.4, "one-shot HSE06": 621.5}, {"member": "2×1", "note": "A film that we count as having left this phase is 0.02 J/m² lower in r²SCAN+rVV10. It may be partway to the cubic P-43m (the rhombohedral R3m phase before any strain) phase, whose crystal, turned and evenly strained, fits its middle better than its own does: the atoms are a root-mean-square 0.19 Å off, against 0.22. It was cut through a plane of cations, which left at least one face grooved or stepped, with its outer plane only partly filled. Its layers here are equal groups of cations in order of their heights as cut, and one may span two planes. Its faces have since rearranged, and a cation has moved by 1.9 Å. ", "r²SCAN+rVV10": 638.8, "r²SCAN": 560.0, "PBEsol": 527.5, "LDA": 610.3, "one-shot HSE06": 501.2}], "agreement": {"margin": 3.0, "all methods": {"on_each_member's_sign": {"agree": 3, "disagree": 0}, "on_each_pair's_order": {"agree": 2, "disagree": 1}}, "r²SCAN against r²SCAN+rVV10": {"on_each_member's_sign": {"agree": 3, "disagree": 0}, "on_each_pair's_order": {"agree": 3, "disagree": 0}, "mean_difference": -62.8, "mean_absolute_difference_as_percent_of_the_mean_size": 9.1, "mean_absolute_difference_in_changes_between_members_as_percent_of_their_mean_size": 32.9}, "PBEsol against r²SCAN+rVV10": {"on_each_member's_sign": {"agree": 3, "disagree": 0}, "on_each_pair's_order": {"agree": 3, "disagree": 0}, "mean_difference": -106.0, "mean_absolute_difference_as_percent_of_the_mean_size": 15.3, "mean_absolute_difference_in_changes_between_members_as_percent_of_their_mean_size": 11.6}, "LDA against r²SCAN+rVV10": {"on_each_member's_sign": {"agree": 3, "disagree": 0}, "on_each_pair's_order": {"agree": 2, "disagree": 1}, "mean_difference": -48.5, "mean_absolute_difference_as_percent_of_the_mean_size": 7.0, "mean_absolute_difference_in_changes_between_members_as_percent_of_their_mean_size": 42.2}, "one-shot HSE06 against r²SCAN+rVV10": {"on_each_member's_sign": {"agree": 3, "disagree": 0}, "on_each_pair's_order": {"agree": 3, "disagree": 0}, "mean_difference": -106.0, "mean_absolute_difference_as_percent_of_the_mean_size": 15.3, "mean_absolute_difference_in_changes_between_members_as_percent_of_their_mean_size": 65.8}}}, {"quantity": "the film's gap, in eV", "methods_and_checks": ["Single points, in VASP unless another code is named, on r²SCAN+rVV10 structures that the learned potential PET-MAD searched, at 0 K with static nuclei. One-shot HSE06 is HSE06's energy and levels on r²SCAN+rVV10's orbitals, without self-consistency. The crystals' ionisation energies in HSE06, one-shot or self-consistent, against 9 from photoemission on oxides and GaN: 7% off on average (our mark is 10%), and 3 are too large in size; the changes between them are 71% off (mark 50%), and 24 of 27 go the right way. This missed our marks. A search with twice the effort, from another seed, found a lower form, by over 0.02 J/m², in 0 of 40 bare films that keep their phase. The largest gain was 0.00 J/m², or 0% of their mean surface energy. The records give the forms so found, but a film with no such start may have missed as much. One-shot gaps are wider than self-consistent ones by 10% in TiO2, 32% in CeO2, and within 5% of them in our other compounds that had both."], "members": [{"member": "1×1", "note": "A film that we count as having left this phase is 0.30 J/m² lower in r²SCAN+rVV10. Any faces with which it leaves its phase are passed over, so its faces needn't be those that it has at other thicknesses.", "r²SCAN+rVV10": 4.03, "one-shot HSE06": 5.09, "HSE06": 4.94}, {"member": "1×2", "note": "A film that we count as having left this phase is 0.29 J/m² lower in r²SCAN+rVV10. Any faces with which it leaves its phase are passed over, so its faces needn't be those that it has at other thicknesses.", "r²SCAN+rVV10": 4.12, "one-shot HSE06": 5.3}, {"member": "2×1", "note": "A film that we count as having left this phase is 0.02 J/m² lower in r²SCAN+rVV10. It may be partway to the cubic P-43m (the rhombohedral R3m phase before any strain) phase, whose crystal, turned and evenly strained, fits its middle better than its own does: the atoms are a root-mean-square 0.19 Å off, against 0.22. It was cut through a plane of cations, which left at least one face grooved or stepped, with its outer plane only partly filled. Its layers here are equal groups of cations in order of their heights as cut, and one may span two planes. Its faces have since rearranged, and a cation has moved by 1.9 Å. ", "r²SCAN+rVV10": 4.31, "one-shot HSE06": 5.58}], "agreement": {"margin": 0.05, "all methods": {"on_each_member's_sign": {"agree": 3, "disagree": 0}, "on_each_pair's_order": {"agree": 3, "disagree": 0}}, "one-shot HSE06 against r²SCAN+rVV10": {"on_each_member's_sign": {"agree": 3, "disagree": 0}, "on_each_pair's_order": {"agree": 3, "disagree": 0}, "mean_difference": 1.17, "mean_absolute_difference_as_percent_of_the_mean_size": 28.2, "mean_absolute_difference_in_changes_between_members_as_percent_of_their_mean_size": 75.0}}}, {"quantity": "the crystal's ionisation energy through the film's faces, as their mean, in eV", "methods_and_checks": ["Single points, in VASP unless another code is named, on r²SCAN+rVV10 structures that the learned potential PET-MAD searched, at 0 K with static nuclei. One-shot HSE06 is HSE06's energy and levels on r²SCAN+rVV10's orbitals, without self-consistency. The crystals' ionisation energies in HSE06, one-shot or self-consistent, against 9 from photoemission on oxides and GaN: 7% off on average (our mark is 10%), and 3 are too large in size; the changes between them are 71% off (mark 50%), and 24 of 27 go the right way. This missed our marks. A search with twice the effort, from another seed, found a lower form, by over 0.02 J/m², in 0 of 40 bare films that keep their phase. The largest gain was 0.00 J/m², or 0% of their mean surface energy. The records give the forms so found, but a film with no such start may have missed as much. One-shot gaps are wider than self-consistent ones by 10% in TiO2, 32% in CeO2, and within 5% of them in our other compounds that had both."], "members": [{"member": "1×1", "note": "A film that we count as having left this phase is 0.30 J/m² lower in r²SCAN+rVV10. Any faces with which it leaves its phase are passed over, so its faces needn't be those that it has at other thicknesses.", "r²SCAN+rVV10": 6.26, "one-shot HSE06": 6.97, "HSE06": 6.91}, {"member": "1×2", "note": "A film that we count as having left this phase is 0.29 J/m² lower in r²SCAN+rVV10. Any faces with which it leaves its phase are passed over, so its faces needn't be those that it has at other thicknesses.", "r²SCAN+rVV10": 7.19, "one-shot HSE06": 7.91}, {"member": "2×1", "note": "A film that we count as having left this phase is 0.02 J/m² lower in r²SCAN+rVV10. It may be partway to the cubic P-43m (the rhombohedral R3m phase before any strain) phase, whose crystal, turned and evenly strained, fits its middle better than its own does: the atoms are a root-mean-square 0.19 Å off, against 0.22. It was cut through a plane of cations, which left at least one face grooved or stepped, with its outer plane only partly filled. Its layers here are equal groups of cations in order of their heights as cut, and one may span two planes. Its faces have since rearranged, and a cation has moved by 1.9 Å. ", "r²SCAN+rVV10": 8.05, "one-shot HSE06": 8.76}], "agreement": {"margin": 0.05, "all methods": {"on_each_member's_sign": {"agree": 3, "disagree": 0}, "on_each_pair's_order": {"agree": 3, "disagree": 0}}, "one-shot HSE06 against r²SCAN+rVV10": {"on_each_member's_sign": {"agree": 3, "disagree": 0}, "on_each_pair's_order": {"agree": 3, "disagree": 0}, "mean_difference": 0.713, "mean_absolute_difference_as_percent_of_the_mean_size": 10.0, "mean_absolute_difference_in_changes_between_members_as_percent_of_their_mean_size": 0.6}}}, {"quantity": "the mean surface stress, in N/m", "methods_and_checks": ["Single points, in VASP unless another code is named, on r²SCAN+rVV10 structures that the learned potential PET-MAD searched, at 0 K with static nuclei. One-shot HSE06 is HSE06's energy and levels on r²SCAN+rVV10's orbitals, without self-consistency. It hasn't been checked against measurements. A search with twice the effort, from another seed, found a lower form, by over 0.02 J/m², in 0 of 40 bare films that keep their phase. The largest gain was 0.00 J/m², or 0% of their mean surface energy. The records give the forms so found, but a film with no such start may have missed as much."], "members": [{"member": "1×1", "note": "A film that we count as having left this phase is 0.30 J/m² lower in r²SCAN+rVV10. Any faces with which it leaves its phase are passed over, so its faces needn't be those that it has at other thicknesses.", "r²SCAN+rVV10": 0.37}, {"member": "1×2", "note": "A film that we count as having left this phase is 0.29 J/m² lower in r²SCAN+rVV10. Any faces with which it leaves its phase are passed over, so its faces needn't be those that it has at other thicknesses.", "r²SCAN+rVV10": -0.37}, {"member": "2×1", "note": "A film that we count as having left this phase is 0.02 J/m² lower in r²SCAN+rVV10. It may be partway to the cubic P-43m (the rhombohedral R3m phase before any strain) phase, whose crystal, turned and evenly strained, fits its middle better than its own does: the atoms are a root-mean-square 0.19 Å off, against 0.22. It was cut through a plane of cations, which left at least one face grooved or stepped, with its outer plane only partly filled. Its layers here are equal groups of cations in order of their heights as cut, and one may span two planes. Its faces have since rearranged, and a cation has moved by 1.9 Å. ", "r²SCAN+rVV10": 2.48}]}]}